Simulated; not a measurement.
{"material": "amorphous SiO₂/largely crystalline HfO₂ with an oxide layer of U", "family": "dipole layers between amorphous silica and largely crystalline hafnia", "design": {"dopant": "U", "codopant": null, "share": 50}, "added_cations_1e14_per_cm2": {"U": 7.26}, "method": "Learned potentials made this structure. NEP89 quenched the two films, and PET-MAD relaxed them, and then, with every mass set to 25 u, melted the middle of the stack at 5000 K, held it at 3200 K for 4.5 ps, cooled it to 1400 K in 9 ps and then to 100 K, and relaxed it. r²SCAN at 500 eV (PAW, Γ point, dipole correction) then relaxed it for up to 12 steps, towards 0.12 eV/Å. Atoms tagged 0 stayed where the potentials put them, and those tagged 2 moved as one body. The undoped stacks' and crystalline oxides' values were calculated beforehand in the DFT code, with the same PAW files. A threshold shift is the vacuum step of a blank, which is the same stack with a layer of HfO₂, less this stack's.", "check_against_measurements": "This method missed its check: for six elements, differences between mean shifts were 0.32 V off, where 0.25 was allowed and predicting no change gives 0.44. That supports a large change's direction, and not its size. The other quantities are unchecked. No measured shift was compared for U.", "limits": "There is no silicon channel, gate metal or fixed charge, and the layer was put at the interface by hand. The potentials have no explicit long-range electrostatics. PET-MAD's energies favour large dipoles more than r²SCAN's do, so it probably exaggerates differences between layers. The slab's free faces can set its gap. The melt's height is fixed by an assumed volume for each oxide, which the added thickness mostly repeats.", "note": "This is one small glass. Its step scatters from glass to glass by 0.6 to 1.2 V, depending on the layer, so only the mean of many is a prediction. A state's shares are as the DFT code divides it among the atoms, and another division would give other shares.", "zero_of_the_shifts": "The blank only adds HfO₂ to HfO₂, which should shift nothing, yet its vacuum step lies 0.26 ± 0.05 V from that of the stack with no layer, for an unknown cause. So the zero of these shifts is unsure by about that much, and those from the blank were mostly more negative than the measured ones.", "threshold_shift_of_all_cells_V": {"mean": -0.264, "standard_error": 0.067, "cells": 119, "mean_from_the_stack_with_no_layer": -0.005}, "r2SCAN": {"vacuum_step_hafnia_less_silica_eV": -2.041, "slab_gap_eV": 1.723, "highest_filled_state_shares": {"Si": 0.01, "O": 0.74, "Hf": 0.01, "U": 0.25}, "lowest_empty_state_shares": {"Si": 0.0, "O": 0.1, "Hf": 0.0, "U": 0.9}, "threshold_shift_V": 0.623, "largest_force_left_eV_per_angstrom": 0.112, "dopants": {"U": {"effective_coordination_number": 4.36, "oxygen_bond_angstrom": 1.998, "share_of_its_oxygens_on_Si": 0.14, "share_of_its_oxygens_on_Hf": 0.51}}, "Si_O_Si_bridges": 44, "oxygens_on_one_Si": 8, "O_O_bonds": 0}, "structure_from_the_learned_potentials": {"cell_angstrom": [10.5, 10.5, 31.0], "elements": "Si O O Si Si Si Si O O Si Si O Si O O O O O O Si O O Si O O O O Si O Si O Si O O O O O O Si O O O Si O Si O Si Si O Si O Si Si O O Si O O O O O O O Si O Si O O O O O O O O O Hf Hf Hf O O O Hf O Hf O Hf O Hf Hf Hf O O O Hf O O Hf Hf O O Hf Hf O O O Hf O O Hf O O Hf O O O O O Hf Hf O O Hf O O Hf O O Hf Hf O O O O O O O O O O O Hf O O O O O U O U U O O O O O O U O O O O O U U O U O O O O O U O O O O", "tags": "00011000001101010111011001100101111101110100111110001101111001001010101012121222221222212211211211212121112211121121212211221222211121121121112211111111111111111111111111111111", "positions_angstrom": [[0.76, 0.581, 6.137], [4.452, 4.374, 8.302], [8.65, 3.185, 7.026], [1.442, 4.993, 12.543], [10.069, 5.462, 10.291], [4.683, 7.5, 6.836], [5.706, 1.906, 6.229], [0.191, 9.733, 6.843], [2.17, 0.05, 5.484], [8.631, 1.666, 6.436], [5.989, 7.111, 10.732], [4.446, 7.59, 10.551], [9.533, 9.768, 7.986], [9.052, 5.859, 11.505], [4.379, 6.017, 6.223], [10.316, 8.146, 11.785], [1.183, 1.844, 7.062], [2.316, 1.08, 12.116], [4.694, 8.677, 15.57], [8.612, 1.101, 12.745], [5.341, 3.475, 5.964], [5.896, 10.262, 9.549], [4.383, 4.959, 12.146], [3.704, 10.429, 7.739], [3.813, 7.754, 8.192], [2.408, 8.367, 14.087], [10.369, 6.876, 9.514], [9.352, 4.511, 7.629], [2.787, 3.875, 6.326], [9.701, 6.865, 12.638], [4.206, 8.718, 5.846], [7.669, 7.205, 15.066], [10.242, 9.599, 9.462], [4.738, 2.109, 12.405], [7.462, 8.783, 15.513], [7.592, 0.309, 11.679], [7.197, 1.58, 5.686], [6.699, 8.413, 11.391], [3.242, 4.365, 9.407], [5.707, 5.808, 11.664], [8.646, 0.603, 7.679], [3.907, 4.048, 10.849], [1.56, 3.396, 7.273], [2.054, 3.38, 8.818], [3.173, 7.396, 9.603], [0.89, 4.89, 11.018], [0.329, 8.281, 10.234], [3.866, 1.036, 11.608], [1.955, 8.333, 10.105], [7.62, 7.162, 7.985], [9.89, 1.242, 5.443], [4.726, 0.668, 8.769], [6.274, 9.967, 11.14], [4.814, 10.209, 11.858], [8.622, 8.436, 7.982], [1.131, 1.842, 12.976], [6.935, 6.769, 9.433], [3.854, 1.298, 9.98], [2.688, 8.372, 17.621], [9.582, 4.357, 9.225], [0.354, 4.46, 6.994], [5.988, 8.972, 17.958], [4.675, 0.869, 5.509], [4.265, 4.461, 6.678], [6.141, 3.54, 15.663], [3.661, 10.243, 6.114], [2.666, 5.877, 9.456], [8.454, 5.859, 7.4], [9.981, 2.576, 19.529], [5.608, 1.663, 7.846], [8.832, 0.259, 14.113], [6.298, 7.531, 7.098], [0.015, 1.183, 17.066], [6.579, 1.591, 25.554], [2.471, 8.597, 21.893], [5.141, 1.59, 24.029], [6.301, 8.584, 20.04], [10.396, 5.085, 24.024], [6.253, 10.338, 23.742], [9.024, 5.084, 25.493], [3.727, 6.845, 23.549], [10.391, 1.589, 24.026], [8.754, 3.398, 16.029], [5.138, 8.591, 24.034], [3.725, 10.343, 23.546], [7.726, 10.338, 25.127], [8.985, 3.329, 23.541], [3.741, 6.957, 21.452], [7.729, 6.837, 25.127], [7.729, 3.334, 25.125], [0.442, 6.025, 13.324], [0.836, 3.646, 17.115], [3.768, 8.595, 25.506], [8.952, 3.396, 21.333], [7.617, 1.733, 21.433], [8.979, 6.839, 23.542], [3.621, 10.32, 21.457], [8.869, 10.338, 21.386], [1.327, 8.59, 25.554], [4.908, 1.6, 21.853], [2.476, 6.839, 25.131], [6.249, 5.134, 19.56], [6.262, 3.338, 23.733], [10.16, 1.64, 21.87], [10.34, 10.266, 20.045], [1.151, 1.376, 20.108], [1.012, 3.337, 23.734], [6.584, 5.086, 25.554], [1.083, 8.555, 20.441], [3.239, 4.98, 18.12], [4.465, 5.098, 21.925], [2.478, 3.337, 25.128], [6.007, 5.29, 17.662], [2.438, 1.548, 21.617], [1.005, 6.839, 23.741], [5.005, 8.581, 21.86], [1.003, 10.34, 23.74], [8.84, 6.737, 21.341], [2.474, 10.34, 25.13], [9.02, 8.589, 25.497], [7.536, 3.251, 19.223], [5.969, 2.539, 13.841], [3.769, 1.59, 25.503], [3.734, 3.336, 23.545], [9.252, 6.926, 17.997], [6.254, 6.84, 23.743], [1.332, 5.087, 25.554], [10.39, 8.59, 24.026], [5.145, 5.087, 24.03], [10.067, 5.039, 21.88], [7.662, 6.899, 19.417], [5.162, 6.834, 19.995], [8.975, 10.34, 23.54], [2.287, 10.141, 19.92], [5.054, 3.439, 19.968], [6.58, 8.588, 25.557], [2.24, 6.774, 20.143], [5.597, 1.373, 18.033], [1.327, 1.593, 25.555], [7.727, 8.514, 21.496], [3.642, 3.268, 21.424], [7.563, 10.354, 19.766], [3.773, 5.088, 25.499], [9.019, 1.584, 25.5], [9.681, 4.927, 18.639], [3.464, 3.11, 15.92], [6.279, 1.564, 19.805], [10.196, 7.129, 19.9], [2.533, 8.384, 15.841], [4.926, 4.985, 15.846], [5.049, 10.269, 20.038], [1.217, 1.419, 14.545], [10.197, 8.6, 21.954], [1.427, 3.456, 13.043], [0.32, 9.088, 15.533], [8.583, 7.274, 13.702], [1.493, 5.157, 18.702], [7.607, 5.013, 21.212], [9.337, 8.892, 17.743], [5.672, 0.81, 14.905], [2.948, 5.632, 12.578], [7.836, 0.632, 16.777], [2.04, 1.879, 16.482], [9.284, 10.061, 16.049], [7.754, 2.441, 13.087], [9.311, 3.022, 17.671], [6.287, 6.41, 14.934], [10.157, 1.5, 12.298], [2.276, 1.889, 18.495], [4.931, 4.319, 13.542], [8.565, 6.517, 16.22], [5.705, 10.098, 16.43], [3.129, 0.176, 16.304], [3.525, 6.186, 15.704], [0.798, 6.55, 17.463], [1.981, 3.818, 20.349]]}, "structure_after_r2SCAN": {"cell_angstrom": [10.5, 10.5, 31.0], "elements": "Si O O Si Si Si Si O O Si Si O Si O O O O O O Si O O Si O O O O Si O Si O Si O O O O O O Si O O O Si O Si O Si Si O Si O Si Si O O Si O O O O O O O Si O Si O O O O O O O O O Hf Hf Hf O O O Hf O Hf O Hf O Hf Hf Hf O O O Hf O O Hf Hf O O Hf Hf O O O Hf O O Hf O O Hf O O O O O Hf Hf O O Hf O O Hf O O Hf Hf O O O O O O O O O O O Hf O O O O O U O U U O O O O O O U O O O O O U U O U O O O O O U O O O O", "tags": "00011000001101010111011001100101111101110100111110001101111001001010101012121222221222212211211211212121112211121121212211221222211121121121112211111111111111111111111111111111", "positions_angstrom": [[0.76, 0.581, 6.137], [4.452, 4.374, 8.302], [8.65, 3.185, 7.026], [1.44, 5.0, 12.529], [10.084, 5.464, 10.268], [4.683, 7.5, 6.836], [5.706, 1.906, 6.229], [0.191, 9.733, 6.843], [2.17, 0.05, 5.484], [8.631, 1.666, 6.436], [5.995, 7.14, 10.717], [4.454, 7.63, 10.552], [9.533, 9.768, 7.986], [9.059, 5.862, 11.471], [4.379, 6.017, 6.223], [10.334, 8.154, 11.755], [1.183, 1.844, 7.062], [2.368, 1.117, 12.12], [4.846, 8.752, 15.354], [8.653, 1.127, 12.626], [5.341, 3.475, 5.964], [5.887, 10.241, 9.524], [4.376, 4.991, 12.113], [3.704, 10.429, 7.739], [3.813, 7.754, 8.192], [2.648, 8.635, 13.707], [10.403, 6.871, 9.495], [9.352, 4.511, 7.629], [2.787, 3.875, 6.326], [9.709, 6.876, 12.583], [4.206, 8.718, 5.846], [7.668, 7.235, 14.953], [10.245, 9.605, 9.458], [4.786, 2.142, 12.398], [7.535, 8.819, 15.432], [7.626, 0.342, 11.584], [7.197, 1.58, 5.686], [6.717, 8.433, 11.382], [3.242, 4.368, 9.4], [5.7, 5.829, 11.636], [8.646, 0.603, 7.679], [3.902, 4.047, 10.85], [1.56, 3.396, 7.273], [2.054, 3.38, 8.818], [3.184, 7.407, 9.603], [0.887, 4.869, 11.015], [0.349, 8.286, 10.205], [3.913, 1.066, 11.601], [1.97, 8.35, 10.095], [7.62, 7.162, 7.985], [9.89, 1.242, 5.443], [4.726, 0.668, 8.769], [6.296, 9.981, 11.101], [4.861, 10.246, 11.86], [8.622, 8.436, 7.982], [1.15, 1.861, 12.921], [6.943, 6.777, 9.435], [3.881, 1.323, 9.983], [2.65, 8.39, 17.245], [9.582, 4.357, 9.225], [0.354, 4.46, 6.994], [6.038, 8.942, 17.777], [4.675, 0.869, 5.509], [4.265, 4.461, 6.678], [6.18, 3.592, 15.614], [3.661, 10.243, 6.114], [2.679, 5.884, 9.483], [8.454, 5.859, 7.4], [10.097, 2.606, 19.353], [5.608, 1.663, 7.846], [8.884, 0.234, 13.967], [6.298, 7.531, 7.098], [0.198, 1.137, 17.027], [6.625, 1.559, 25.334], [2.502, 8.566, 21.668], [5.186, 1.558, 23.808], [6.36, 8.569, 19.843], [10.442, 5.054, 23.804], [6.299, 10.307, 23.521], [9.069, 5.052, 25.272], [3.773, 6.814, 23.328], [10.437, 1.558, 23.805], [8.901, 3.334, 15.798], [5.184, 8.559, 23.814], [3.771, 10.311, 23.325], [7.772, 10.306, 24.906], [9.031, 3.298, 23.32], [3.792, 6.939, 21.231], [7.775, 6.806, 24.906], [7.775, 3.303, 24.904], [0.438, 6.041, 13.304], [0.902, 3.615, 16.953], [3.813, 8.563, 25.286], [8.985, 3.362, 21.101], [7.679, 1.656, 21.309], [9.025, 6.808, 23.321], [3.648, 10.288, 21.231], [8.926, 10.303, 21.188], [1.373, 8.558, 25.333], [4.964, 1.58, 21.628], [2.522, 6.808, 24.91], [6.261, 5.109, 19.47], [6.308, 3.306, 23.512], [10.224, 1.595, 21.644], [10.378, 10.214, 19.825], [1.184, 1.311, 19.858], [1.058, 3.306, 23.513], [6.63, 5.054, 25.334], [1.13, 8.512, 20.2], [3.256, 4.991, 17.848], [4.581, 5.076, 21.671], [2.524, 3.306, 24.907], [6.097, 5.285, 17.562], [2.487, 1.533, 21.35], [1.051, 6.808, 23.52], [5.04, 8.564, 21.639], [1.049, 10.309, 23.519], [8.904, 6.711, 21.148], [2.52, 10.309, 24.91], [9.065, 8.558, 25.276], [7.631, 3.218, 19.224], [6.045, 2.615, 13.779], [3.815, 1.558, 25.282], [3.78, 3.304, 23.324], [9.253, 6.893, 17.812], [6.3, 6.809, 23.522], [1.378, 5.055, 25.333], [10.436, 8.559, 23.806], [5.191, 5.055, 23.809], [10.122, 4.992, 21.647], [7.719, 6.9, 19.256], [5.207, 6.841, 19.786], [9.021, 10.309, 23.319], [2.34, 10.086, 19.679], [5.086, 3.394, 19.741], [6.625, 8.557, 25.336], [2.348, 6.801, 19.855], [5.771, 1.39, 17.859], [1.372, 1.561, 25.334], [7.771, 8.497, 21.307], [3.69, 3.254, 21.209], [7.618, 10.345, 19.576], [3.818, 5.057, 25.278], [9.065, 1.553, 25.279], [9.607, 4.869, 18.352], [3.53, 3.112, 15.697], [6.333, 1.541, 19.694], [10.289, 7.008, 19.696], [2.664, 8.498, 15.461], [4.945, 5.045, 15.784], [5.095, 10.263, 19.831], [1.184, 1.377, 14.486], [10.25, 8.545, 21.722], [1.434, 3.472, 13.069], [0.388, 9.016, 15.255], [8.565, 7.311, 13.601], [1.522, 5.168, 18.555], [7.65, 5.028, 21.069], [9.485, 8.844, 17.54], [5.857, 0.857, 14.79], [2.939, 5.651, 12.557], [8.074, 0.703, 16.673], [2.147, 1.902, 16.35], [9.435, 10.065, 15.869], [7.816, 2.468, 13.01], [9.366, 2.962, 17.469], [6.262, 6.469, 14.85], [10.2, 1.537, 12.206], [2.437, 1.907, 18.368], [4.947, 4.374, 13.519], [8.555, 6.475, 16.065], [5.805, 10.147, 16.297], [3.336, 0.231, 16.111], [3.568, 6.277, 15.477], [0.828, 6.475, 17.319], [2.087, 3.931, 20.17]]}, "run_times": ["melt and quench of 2 cells with the learned potential PET-MAD, 64 runs (176 atoms): 2,322 to 5,152 s each on 4 vCPUs (AMD EPYC, Intel Xeon).", "r²SCAN relaxation, 127 runs (176 atoms): 468 to 9,899 s each on 16 vCPUs (AMD EPYC, Intel Xeon).", "HSE06 single point, 4 runs (176 atoms): 691 to 1,403 s each on 16 vCPUs (AMD EPYC, Intel Xeon)."]}